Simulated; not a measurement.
{"formula": "Ag3SnTe2", "space_group": "C2/m", "property": "orbital make-up of the electronic states", "method": {"name": "r²SCAN+rVV10, with Löwdin's projections of the states", "program": "our DFT code", "known_error": "In our tests on 61 crystals, our DFT code and VASP agreed within 0.05 eV on a centre and 1 point on a share nine times in ten, but another choice of orbitals often changes a share by 10 to 60% of itself, and typically moves a centre by 0.1 eV, or by 0.3 for an early metal's d and 0.7 for a metal's p."}, "notes": ["Our DFT code projects the states on free atoms' orbitals, made orthogonal by Löwdin's method, and our own script averages over energy, so counts and shares are approximate.", "A shell's centre is the mean energy of the middle 80% of its filled states, over all its element's atoms, and its marks are the means around their 10% and 90% points. Its count includes its share of the bonds, so a formally empty shell has one too.", "Energies are from the Fermi level, and states are counted down to −12 eV, or −17 for Sn 5s, Sn 5p, Te 5s and Te 5p. A shell may have gaps between its marks, so its centre is a mean and needn't be a level. Weight in a distant band can pull a mark far out, and the centre too.", "Densities of states are of both spins, and are converged to about 5%, except beside narrow peaks and in dips. Those at the Fermi level are averaged over about 0.1 eV, so beside a steep edge they take in its tail.", "The rest of the states lies in shells that aren't named, such as most elements' outer s, or in no orbital, as between the atoms. Most metals' empty p shells aren't projected on, so their neighbours' counts and shares take in part of that weight.", "These states are calculated without spin–orbit coupling, which would split Sn 5p and Te 5p.", "The remaining notes are on the crystal's structure and ground state.", "r²SCAN+rVV10 puts Cu's and Ag's filled d levels too high, so such a compound's gap is typically 0.6 to 1.1 eV too narrow, and can close."], "values": {"filled_shells": {"Ag 4d": {"electrons_per_atom": 9.8, "centre_eV": -4.9, "lower_mark_eV": -5.8, "upper_mark_eV": -3.6}, "Sn 5s": {"electrons_per_atom": 1.7, "centre_eV": -7.18, "lower_mark_eV": -9.7, "upper_mark_eV": -2.3}, "Sn 5p": {"electrons_per_atom": 2.3, "centre_eV": -3.38, "lower_mark_eV": null, "upper_mark_eV": -0.9}, "Te 5s": {"electrons_per_atom": 1.8, "centre_eV": -12.13, "lower_mark_eV": -12.7, "upper_mark_eV": -7.5}, "Te 5p": {"electrons_per_atom": 4.6, "centre_eV": -3.58, "lower_mark_eV": -6.2, "upper_mark_eV": -1.2}}, "states_at_the_fermi_level_per_eV_per_atom": 0.066, "mean_states_per_eV_per_atom_in_ranges_from_the_fermi_level": {"−1.5 to 0 eV": 0.29, "−0.3 to 0 eV": 0.076, "0 to 0.3 eV": 0.086, "0 to 1.5 eV": 0.32}, "shares_at_the_fermi_level_percent": {"Te 5p": 29, "Sn 5p": 27, "Te 5s": 8, "Ag 4d": 6, "Sn 5s": 3, "the rest": 26}, "states_at_the_fermi_level_per_eV_per_atom_of_its_element": {"Ag 4d": 0.008, "Sn 5s": 0.012, "Sn 5p": 0.11, "Te 5s": 0.016, "Te 5p": 0.058}}, "structure": {"cell": {"a": 15.627, "b": 4.407, "c": 12.143, "beta": 128.11}, "sites": [["Ag", "4i", 0.0102, 0, 0.1247], ["Ag", "4i", 0.3227, 0, 0.7294], ["Ag", "4i", 0.3331, 0, 0.0378], ["Sn", "4i", 0.1021, 0, 0.5194], ["Te", "4i", 0.2014, 0, 0.1355], ["Te", "4i", 0.4731, 0, 0.6835]], "relaxed_in": "r²SCAN+rVV10", "starting_structure": "a calculated one from the Alexandria database"}, "ground_state": {"method": "r²SCAN+rVV10", "program": "our DFT code", "energy_above_hull_meV_per_atom": 130, "magnetic_order": "none"}, "notes_on_the_results": {"notes": ["Part of Sn 5p lies far down, among the s bands, which pull its lower mark down to −8.6 eV, so that isn't given as a value.", "Within 1.5 eV of the Fermi level the density of states, per eV and atom and averaged over about 0.1 eV, is highest (0.56) at the lower end of that range. Within 1.5 eV of the Fermi level it is lowest (0.066) at −0.05 eV."]}, "run_times": {"this_property": ["Our DFT code, r²SCAN+rVV10 single point with density of states (12 atoms, 9×9×9 k-mesh, 16×16×16 k-mesh for the density of states): 5.6 min on 16 vCPUs (Intel Xeon)."]}}